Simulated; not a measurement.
{"formula": "Li6GeO4Br2", "space_group": "F-43m", "property": "effective masses", "method": {"name": "r²SCAN without spin–orbit coupling or phonons, as the bare bands' conductivity masses, averaged over each edge's carriers at 300 K", "program": "The DFT code and BoltzTraP2 26.3.1", "known_error": "We have no test on bands as narrow as its holes', whose masses depend strongly on the functional, and whose real carriers often hop as small polarons, while in our tests the electrons' masses of 12 semiconductors were 8% off HSE06's."}, "notes": ["The distance to the next band is the least at one k-point, among the states within 0.1 eV of the edge.", "Spin–orbit coupling splits a degenerate valence top, and in our tests on nine cubic crystals made the holes' density-of-states mass 1.8 times lighter.", "The remaining notes are on the crystal's structure and ground state.", "The gap in r²SCAN is typically 20 to 30% too narrow, by our tests."], "values": {"electron_mass_mₑ": 0.48, "electron_density_of_states_mass_mₑ": 0.47, "effective_density_of_conduction_states_at_300_K_per_cm3": 8.1e+18, "conduction_bottom_at": "Γ", "distance_to_the_next_conduction_band_eV": 2.29, "hole_mass_mₑ": 16, "hole_density_of_states_mass_mₑ": 32, "effective_density_of_valence_states_at_300_K_per_cm3": 4.5e+21, "valence_top_at": "Γ", "distance_to_the_next_valence_band_eV": 0.0}, "structure": {"cell": {"a": 8.909}, "sites": [["Li", "24f", 0.2766, 0, 0], ["Ge", "4c", 0.25, 0.25, 0.25], ["O", "16e", 0.3649, 0.3649, 0.3649], ["Br", "4a", 0, 0, 0], ["Br", "4d", 0.75, 0.75, 0.75]], "relaxed_in": "r²SCAN", "starting_structure": "a calculated one, made by putting other elements into a structure from the Materials Project or the Crystallography Open Database and relaxing it with the learned potential PET-OMat"}, "ground_state": {"method": "r²SCAN", "program": "dft", "energy_above_hull_meV_per_atom": 26, "magnetic_order": "none"}, "notes_on_the_results": {"notes": ["Three bands meet at the valence top, to within 5 meV."]}, "run_times": {"this_property": ["r²SCAN single point with band energies, 2 runs (13 atoms, 4×4×4 k-mesh): 7 s (bands at 37 k-points) and 18 s (bands at 20 k-points) on 4 vCPUs (Intel Xeon).", "r²SCAN single point with band energies, 3 runs (13 atoms, 4×4×4 k-mesh): from 10 s to 31 s (both of those: bands at 320 k-points) on 16 vCPUs (Intel Xeon), summing to 53 s.", "BoltzTraP2, band interpolation and Boltzmann transport (13 atoms, 6 bands, 135 irreducible k-points): 6 s on 4 vCPUs (Intel Xeon).", "Together these used 16 vCPU-minutes."]}}